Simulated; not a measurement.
{"formula": "Cs2CoF6", "space_group": "Fm-3m", "property": "phonon spectrum", "method": {"name": "harmonic phonons by finite displacements in r²SCAN+U", "program": "The DFT code for the forces and phonopy 4.13 for the interpolation, with our own scripts for the force constants and sums", "known_error": "In our tests of r²SCAN on magnetic insulators, mostly with a U, the highest optical frequency at Γ, without any longitudinal shift, was typically 1% from the measured one and at worst 35% (17 crystals), and the entropy, which lacks the spins' part, up to 22% too low (4)."}, "notes": ["Those differ slightly, which adds to the error of any difference between the runs, and can by itself fail a check.", "The force constants are from frozen waves at 4 distinct wavevectors, on a superlattice that is at least 12 Å across.", "Its magnetic state has less symmetry than its space group, as has any distortion that comes with it, which can split modes, and where it makes two kinds of one named point, the softer is listed.", "The LO–TO splitting is from Born charges and ε∞ found by perturbation theory with PBEsol+U, on the crystal as relaxed in PBEsol+U, with a U of 3.32 eV on Co, so the longitudinal modes and the highest frequency are less sure than the rest.", "The optical frequencies at Γ are without the shift of the longitudinal modes.", "The sums over the modes are given whether or not the crystal survives to each temperature, and leave out anharmonicity, thermal expansion and the spins' part.", "An instability between the calculated wavevectors could be missed, as could a weak one to a uniform strain.", "The Debye temperature is that of a Debye spectrum with the same mean frequency, and can lie far from the usual one, which rests on the sound waves.", "The dispersion's lines are in the reciprocal axes of the conventional cell, and run from Γ up to the wave that doubles the primitive cell. A point with * is interpolated, which is least sure for the lowest branches, and can make a real mode imaginary. At ζ = 0 the longitudinal modes have their shift for that direction. The moments make some equivalent directions unlike. Each line is only one of those, and its indices don't say which.", "The remaining notes are on the crystal's structure and ground state.", "In our tests on five chlorides and bromides, the gap in r²SCAN with a U was up to 1.5 eV too narrow. We have tested no fluoride, whose gap may be several eV too narrow.", "r²SCAN+U can choose the wrong magnetic order, or give one to a crystal that really has none."], "caution": "Some of these results are doubtful; see the notes after them.", "values": {"has_imaginary_modes": false, "highest_frequency_cm-1": 662, "optical_frequencies_at_gamma_cm-1": [65, 65, 66, 89, 89, 89, 92, 92, 92, 230, 230, 267, 294, 296, 296, 330, 343, 343, 463, 463, 570, 611, 633, 633], "highest_longitudinal_frequency_at_gamma_cm-1": 662, "frequencies_at_zone_boundary_cm-1": {"L": [32, 32, 58, 58, 65, 76, 87, 87, 90, 92, 97, 97, 233, 233, 268, 296, 296, 304, 336, 343, 343, 465, 465, 570, 629, 629, 640], "X": [49, 49, 49, 49, 53, 83, 87, 87, 92, 95, 97, 98, 232, 233, 269, 294, 296, 307, 332, 344, 347, 460, 477, 570, 615, 633, 646]}, "dispersion_cm-1": {"(ζ, 0, 0)": {"ζ = 0": [0, 0, 0, 65, 65, 66, 89, 89, 92, 92, 92, 123, 230, 230, 267, 293, 296, 296, 331, 343, 345, 463, 463, 570, 616, 633, 658], "ζ = 1/2*": [25, 27, 51, 60, 61, 63, 86, 86, 93, 96, 96, 111, 231, 232, 268, 294, 296, 301, 332, 343, 347, 461, 471, 570, 615, 633, 651], "ζ = 1": [49, 49, 49, 49, 53, 83, 87, 87, 92, 95, 97, 98, 232, 233, 269, 294, 296, 307, 332, 344, 347, 460, 477, 570, 615, 633, 646]}, "(ζ, ζ, 0)": {"ζ = 0": [0, 0, 0, 65, 65, 66, 89, 89, 92, 92, 92, 122, 230, 231, 267, 293, 296, 296, 330, 343, 346, 463, 463, 570, 611, 633, 662], "ζ = 1/2*": [34, 41, 56, 59, 62, 70, 84, 85, 94, 97, 97, 98, 231, 232, 269, 294, 299, 302, 330, 344, 347, 466, 466, 570, 609, 635, 653], "ζ = 1": [49, 49, 49, 49, 53, 83, 87, 87, 92, 95, 97, 98, 232, 233, 269, 294, 296, 307, 332, 344, 347, 460, 477, 570, 615, 633, 646]}, "(ζ, ζ, ζ)": {"ζ = 0": [0, 0, 0, 65, 65, 66, 89, 89, 92, 92, 92, 123, 230, 230, 267, 293, 296, 296, 330, 343, 345, 463, 463, 570, 613, 633, 661], "ζ = 1/4*": [21, 21, 45, 63, 63, 65, 87, 87, 92, 95, 96, 111, 231, 232, 268, 294, 296, 301, 330, 343, 347, 464, 464, 570, 610, 631, 660], "ζ = 1/2": [33, 33, 58, 58, 65, 76, 87, 88, 90, 92, 97, 97, 231, 233, 269, 294, 296, 307, 330, 343, 348, 465, 466, 570, 608, 629, 659]}}, "density_of_states": {"bin_width_cm-1": 40, "percent_of_modes": [5, 18, 22, 0, 0, 7, 4, 11, 11, 0, 0, 7, 0, 0, 4, 8, 3]}, "mean_frequency_cm-1": 256, "mean_frequency_by_element_cm-1": {"Cs": 62, "Co": 380, "F": 301}, "debye_temperature_of_the_mean_frequency_K": 492, "widest_gap_cm-1": 112, "branch_groups": [{"branches": 12, "range_cm-1": [0, 123], "kinetic_energy_percent": {"Cs": 50, "F": 41}}, {"branches": 2, "range_cm-1": [230, 233], "kinetic_energy_percent": {"F": 100}}, {"branches": 1, "range_cm-1": [267, 269], "kinetic_energy_percent": {"F": 100}}, {"branches": 3, "range_cm-1": [293, 307], "kinetic_energy_percent": {"F": 100}}, {"branches": 1, "range_cm-1": [330, 336], "kinetic_energy_percent": {"F": 80, "Co": 20}}, {"branches": 2, "range_cm-1": [343, 348], "kinetic_energy_percent": {"F": 84, "Co": 16}}, {"branches": 2, "range_cm-1": [460, 477], "kinetic_energy_percent": {"F": 100}}, {"branches": 1, "range_cm-1": [570, 570], "kinetic_energy_percent": {"F": 100}}, {"branches": 3, "range_cm-1": [608, 662], "kinetic_energy_percent": {"F": 53, "Co": 46}}], "zero_point_energy_meV_per_atom": 47.7, "vibrational_free_energy_meV_per_atom": {"50 K": 47, "100 K": 42, "200 K": 23, "298 K": -5, "600 K": -129, "1000 K": -352}, "vibrational_entropy_J_per_K_mol_atoms": {"50 K": 5.6, "100 K": 12.6, "200 K": 23.2, "298 K": 31.1, "600 K": 46.9, "1000 K": 59.3}, "isochoric_heat_capacity_J_per_K_mol_atoms": {"50 K": 7.9, "100 K": 12.5, "200 K": 18.3, "298 K": 21.1, "600 K": 23.8, "1000 K": 24.5}, "isochoric_specific_heat_at_298_K_J_per_g_K": 0.432, "mean_on_site_force_constant_N_per_m": {"Cs": 34, "Co": 724, "F": 135}, "rms_displacement_along_one_axis_at_298_K_Å": {"Cs": 0.154, "Co": 0.135, "F": 0.165}, "rms_displacement_along_one_axis_at_0_K_Å": {"Cs": 0.048, "Co": 0.045, "F": 0.071}}, "structure": {"cell": {"a": 8.906}, "sites": [["Cs", "8c", 0.25, 0.25, 0.25], ["Co", "4a", 0, 0, 0], ["F", "24e", 0.2012, 0, 0]], "relaxed_in": "r²SCAN+U (U = 2.3 eV on Co)", "starting_structure": "a measured one from the Crystallography Open Database"}, "ground_state": {"method": "r²SCAN+U", "program": "dft", "energy_above_hull_meV_per_atom": 0, "magnetic_order": "ferromagnetic", "kind_of_order_is_decided_in_this_method": false}, "notes_on_the_results": {"notes": ["The zone's boundary is listed only where a wave doubles the cell. The softest mode there has 59% of its kinetic energy on Cs, 27% on F and 15% on Co, and moves the atoms mostly across the wavevector.", "The forces are those of its calculated ferromagnetic order at 0 K.", "Its d or f orbitals are ordered, and how its modes split depends on which of their states the search found.", "The remaining notes are on the crystal's structure and ground state.", "The magnetic order is undecided, since the lowest states are too close to rank with confidence.", "The gap depends on the order: in r²SCAN+U and on the same k-points, another state, with opposed spins and no net moment, has a gap that is 0.06 eV wider."]}, "run_times": {"this_property": ["r²SCAN+U single point (9 atoms, 128 k-points, spin-polarised): 19 s on 4 vCPUs (AMD EPYC).", "r²SCAN+U single point, 30 runs (spin-polarised): from 14 s (9 atoms, 128 k-points) to 59 s (18 atoms, 64 k-points) on 16 vCPUs (AMD EPYC), summing to 15 min.", "PBEsol+U single point (9 atoms, 4×4×4 k-mesh, spin-polarised): 10 s on 4 vCPUs (AMD EPYC).", "PBEsol+U search for the lowest filling of the orbitals, 3 runs (9 atoms, 16 k-points, spin-polarised, light settings): 5 to 48 s each on 4 vCPUs (AMD EPYC), summing to 75 s.", "PBEsol+U single point, 9 runs (9 atoms, spin-polarised): from 5 s (3×3×3 k-mesh, light settings) to 14 s (60 k-points) on 4 vCPUs (AMD EPYC), summing to 1.7 min.", "PBEsol+U relaxation, 2 runs (9 atoms, spin-polarised): 23 s (60 k-points, 6 steps) and 33 s (4×4×4 k-mesh, 7 steps) on 4 vCPUs (AMD EPYC).", "PBEsol+U relaxation (9 atoms, 6×6×6 k-mesh, spin-polarised, 2 steps): 14 s on 16 vCPUs (AMD EPYC).", "PBEsol+U single point with band energies (9 atoms, 6×6×6 k-mesh, bands at 116 k-points, spin-polarised): 17 s on 16 vCPUs (AMD EPYC).", "PBEsol+U single point with band energies (9 atoms, 6×6×6 k-mesh, bands at 31 k-points, spin-polarised): 23 s on 4 vCPUs (AMD EPYC).", "PBEsol+U DFPT permittivity and Born charges with their ground state (9 atoms, 96 k-points, 256-point k-mesh for the field's response in a reduced basis, 1,024-point k-mesh for the sum of the electric susceptibility, spin-polarised): 2.4 min on 16 vCPUs (AMD EPYC).", "phonopy, phonon spectrum and thermal properties from given force constants (9 atoms): 2 s on 4 vCPUs (Intel Xeon).", "phonopy, phonon density of states from given force constants (9 atoms): 2 s on 4 vCPUs (Intel Xeon).", "phonopy, phonon dispersion from given force constants (9 atoms): 1 s on 4 vCPUs (Intel Xeon).", "Together these used 5.2 vCPU-hours."]}}